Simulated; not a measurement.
{"formula": "Cs2Ag2ZrTe4", "space_group": "C222", "property": "Raman spectrum", "method": {"name": "harmonic modes at Γ, from force constants by displacements in r²SCAN+rVV10, and Born charges and Raman tensors by perturbation theory in r²SCAN, with Placzek's formula for a powder's areas at 532 nm and 300 K, off resonance", "program": "The DFT code, with our own scripts for the modes, their symmetries and their areas", "known_error": "In our tests on 40 insulators, half of 110 measured Raman lines were met within 1.4%, and nine in ten within 7%; the line of largest area was the one that is measured strongest in 8 of 10 crystals (whose spectra we took from memory), and no efficiency was set against a measured one."}, "notes": ["Strongest means of largest area. Widths aren't calculated, and a narrow line may stand taller.", "Only a few kinds of bond are examined in naming a mode's motion, so it may also stretch others.", "The values leave out spin–orbit coupling.", "The remaining notes are on the crystal's structure and ground state.", "r²SCAN+rVV10 puts Cu's and Ag's filled d levels too high, so such a compound's gap is typically 0.6 to 1.1 eV too narrow, and can close."], "caution": "Some of these results are doubtful; see the notes after them.", "structure": {"cell": {"a": 6.547, "b": 15.207, "c": 6.543}, "sites": [["Cs", "4k", 0.25, 0.25, 0.2601], ["Ag", "2a", 0, 0, 0], ["Ag", "2c", 0.5, 0, 0.5], ["Zr", "2b", 0, 0.5, 0], ["Te", "8l", 0.2429, 0.3943, 0.7582]], "relaxed_in": "r²SCAN+rVV10", "starting_structure": "a measured one from the Crystallography Open Database"}, "values": {"lines_allowed_by_symmetry": 24, "strongest_line_cm-1": 158, "strongest_line_percent_of_area": 37, "strongest_line_efficiency_1e-9_per_cm_per_sr": 1400, "total_efficiency_1e-9_per_cm_per_sr": 3700, "lines": [{"frequency_cm-1": 39, "symmetry": "B2", "area_percent_of_strongest": null, "kinetic_energy_and_motion": "Ag 45%, Te 32%, Cs 23%"}, {"frequency_cm-1": 41, "symmetry": "B3", "area_percent_of_strongest": null, "kinetic_energy_and_motion": "Cs 54%, Te 23%, Ag 22%"}, {"frequency_cm-1": 48, "symmetry": "B1", "area_percent_of_strongest": null, "kinetic_energy_and_motion": "Te 50%, Ag 43%"}, {"frequency_cm-1": 48, "symmetry": "B3", "area_percent_of_strongest": null, "kinetic_energy_and_motion": "Cs 43%, Te 37%, Ag 19%"}, {"frequency_cm-1": 51, "symmetry": "B2", "area_percent_of_strongest": 1, "kinetic_energy_and_motion": "Cs 58%, Te 22%, Ag 20%"}, {"frequency_cm-1": 56, "symmetry": "A", "area_percent_of_strongest": 2, "kinetic_energy_and_motion": "Cs 95%"}, {"frequency_cm-1": 58, "symmetry": "B1", "area_percent_of_strongest": "<1", "kinetic_energy_and_motion": "Cs 67%, Te 21%"}, {"frequency_cm-1": 62, "symmetry": "B3", "area_percent_of_strongest": "<1", "kinetic_energy_and_motion": "Cs 77%"}, {"frequency_cm-1": 66, "symmetry": "B2", "area_percent_of_strongest": 4, "kinetic_energy_and_motion": "Cs 80%"}, {"frequency_cm-1": 70, "symmetry": "B2", "area_percent_of_strongest": 5, "kinetic_energy_and_motion": "Te 68%, Zr 18%"}, {"frequency_cm-1": 83, "symmetry": "B3", "area_percent_of_strongest": 8, "kinetic_energy_and_motion": "Te 53%, Ag 35%"}, {"frequency_cm-1": 83, "symmetry": "B1", "area_percent_of_strongest": 13, "kinetic_energy_and_motion": "Te 51%, Ag 39%"}, {"frequency_cm-1": 88, "symmetry": "A", "area_percent_of_strongest": 63, "kinetic_energy_and_motion": "Te 96%"}, {"frequency_cm-1": 103, "symmetry": "B3", "area_percent_of_strongest": 2, "kinetic_energy_and_motion": "Ag 53%, Te 41%; stretches Ag–Te"}, {"frequency_cm-1": 104, "symmetry": "B2", "area_percent_of_strongest": 17, "kinetic_energy_and_motion": "Ag 63%, Te 30%; stretches Ag–Te"}, {"frequency_cm-1": 107, "symmetry": "B1", "area_percent_of_strongest": 6, "kinetic_energy_and_motion": "Ag 47%, Te 46%; stretches Ag–Te"}, {"frequency_cm-1": 119, "symmetry": "A", "area_percent_of_strongest": 43, "kinetic_energy_and_motion": "Te 99%; stretches Ag–Te"}, {"frequency_cm-1": 124, "symmetry": "B2", "area_percent_of_strongest": "<1", "kinetic_energy_and_motion": "Te 63%, Ag 36%; stretches Ag–Te"}, {"frequency_cm-1": 125, "symmetry": "B1", "area_percent_of_strongest": "<1", "kinetic_energy_and_motion": "Te 58%, Ag 41%; stretches Ag–Te"}, {"frequency_cm-1": 127, "symmetry": "B3", "area_percent_of_strongest": "<1", "kinetic_energy_and_motion": "Te 57%, Ag 41%; stretches Ag–Te"}, {"frequency_cm-1": 158, "symmetry": "A", "area_percent_of_strongest": 100, "kinetic_energy_and_motion": "Te 100%"}, {"frequency_cm-1": 227, "symmetry": "B3", "area_percent_of_strongest": "<1", "kinetic_energy_and_motion": "Zr 71%, Te 27%; stretches Zr–Te"}, {"frequency_cm-1": 229, "symmetry": "B2", "area_percent_of_strongest": "<1", "kinetic_energy_and_motion": "Zr 67%, Te 31%; stretches Zr–Te"}, {"frequency_cm-1": 230, "symmetry": "B1", "area_percent_of_strongest": "<1", "kinetic_energy_and_motion": "Zr 70%, Te 29%; stretches Zr–Te"}], "optical_modes_by_where_symmetry_allows_them": {"Raman": "4A", "Raman and infrared": "6B1 + 7B2 + 7B3"}, "mean_electronic_permittivity": 5.69}, "ground_state": {"method": "r²SCAN+rVV10", "program": "dft", "energy_above_hull_meV_per_atom": 0, "magnetic_order": "none"}, "notes_on_the_results": {"notes": ["Its lines under 50 cm⁻¹ aren't counted among the strongest, in the shares or in the efficiencies. They lie close to the laser's own line, and their areas go nearly as the inverse square of an unsure frequency. As calculated, and in percent of the strongest line above 50 cm⁻¹, those areas are under 1 at 39, 2 at 41, 2 at 48 and 3 at 48 cm⁻¹.", "In the vibration at 158 cm⁻¹, with the largest move of an atom taken as 0.1 Å, the first-order changes of length include +0.10 Å for Zr–Te (2.76 Å long), +0.04 Å for Ag–Te (2.81 to 2.82 Å long) and −0.09 to +0.01 Å for Cs–Te (3.90 to 3.98 Å long, and changing most at 3.93).", "With a least direct gap of only 1.89 eV in r²SCAN+rVV10, the Raman strengths are rough, and in our test a gap of 1.2 eV gave ZnO the wrong strongest line. They grow fast as a gap narrows, so any error in the gap shows in them, and a laser of 2.33 eV that is near the real gap, or above it, gives other strengths, by resonance.", "Polar modes are given at their transverse frequencies, with only the Raman area that is scattered within about 15 cm⁻¹ of those. Their longitudinal and oblique waves scatter at other frequencies, up to 237 cm⁻¹, and are left out of the lines, the total and the shares.", "A separate calculation of its harmonic spectrum, by frozen waves, found no imaginary mode at its own wavevectors."]}, "run_times": {"this_property": ["r²SCAN+rVV10 finite-difference Γ-point phonons with their ground state (9 atoms, 48 k-points): 58 s on 16 vCPUs (AMD EPYC).", "r²SCAN DFPT permittivity and Born charges with their ground state (9 atoms, 48 k-points, further k-points of its own for the field's response): 34 s on 16 vCPUs (AMD EPYC).", "r²SCAN DFPT Raman tensors and χ⁽²⁾ with their ground state (9 atoms, 4×4×4 k-mesh, 6×6×6 k-mesh for the density and further k-points of its own for the field's response): 4.2 min on 16 vCPUs (Intel Xeon).", "Together these used 91 vCPU-minutes."]}}